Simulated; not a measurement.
{"formula": "Cs3Cu2O4", "space_group": "Cmcm", "property": "band gap", "method": {"name": "HSE06, without phonons or spin–orbit coupling", "program": "dft", "known_error": "In our tests on nine magnetic oxides of copper, HSE06's gap was always wider than the measured one, by 1.4 eV on average."}, "notes": ["HSE06's band edges were sought on its k-mesh, at points where the ground state's bands lie at or near their edges, and where its own levels pointed to a narrower gap. So a place that symmetry doesn't fix is usually taken from those bands, and is only rough.", "Coordinates of k are in the reciprocal axes of the conventional cell.", "The remaining notes are on the crystal's structure and ground state.", "r²SCAN binds monovalent Cu in oxides too weakly against divalent Cu and the metal, by about 0.1 eV for each Cu atom in our test against measurement. So it makes Cu₂O unstable against CuO and Cu, though the real one is stable.", "r²SCAN can choose the wrong magnetic order, or give one to a crystal that really has none."], "caution": "The crystal's structure or ground state is in some doubt; see the notes after the results.", "values": {"band_gap_eV": 2.19, "gap_type": "indirect", "valence_top_at": "zone-boundary point k = (0, 1, 0.5)", "conduction_bottom_at": "near k = (0.58, 0, 0)", "least_direct_gap_eV": 2.23, "least_direct_gap_at": "near k = (0.58, 0, 0)", "sizes_of_the_largest_moments_within_atomic_spheres_μB": {"Cu": 0.68}}, "structure": {"cell": {"a": 6.448, "b": 10.194, "c": 11.111}, "sites": [["Cs", "4c", 0, 0.3047, 0.25], ["Cs", "8f", 0, 0.3414, 0.577], ["Cu", "4a", 0, 0, 0], ["Cu", "4c", 0, 0.9519, 0.25], ["O", "16h", 0.1924, 0.0481, 0.6149]], "relaxed_in": "r²SCAN", "starting_structure": "a guess, made by putting other elements into another crystal's structure, and relaxing or resizing it with learned potentials"}, "ground_state": {"method": "r²SCAN", "program": "dft", "energy_above_hull_meV_per_atom": 9, "band_gap_eV": 0.63, "magnetic_order": "antiferromagnetic"}, "notes_on_the_results": {"notes": ["The remaining notes are on the crystal's structure and ground state.", "Learned potentials relaxed some other structures of this formula and put them higher, and DFT didn't calculate them, so one may still be lower."]}, "run_times": {"this_property": ["HSE06 single point with band energies (18 atoms, 24 k-points, bands at 6 k-points, spin-polarised): 83 s on 16 vCPUs (Intel Xeon)."]}}